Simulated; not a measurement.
{"material": "amorphous Ti₀.₆Mg₀.₄O₁.₆ on GaN", "family": "amorphous insulators on GaN and silicon carbide", "design": {"channel": "GaN", "host": "Ti", "guest": "Mg", "share": 0.4, "nitrogen": 0}, "what": "one periodic stack of amorphous Ti₀.₆Mg₀.₄O₁.₆ and GaN(0001), with two interfaces", "formula": "Ga120Mg18Ti27H18N120O81", "method": "Quenched from the melt with the learned potential PET-MAD, and partly relaxed in r²SCAN with the channel's inner planes held. The barriers use this stack's line-up, HSE06 edges for the channel, and dielectric-dependent PBE0 edges for the vibrating glass. The channel is two mirrored halves, whose backs are capped with hydrogen and face each other across a gap.", "check_against_measurements": {"summary": "Barriers for holes were compared with 18 photoemission values from three groups, mostly of simple oxides on GaN. A change of insulator within one group's values was 0.63 eV off, against 1.03 eV for predicting no change, but among the metal oxides alone it was hardly better than predicting no change. Barriers for electrons failed the same check (1.6 eV off, no better than no change), and oxynitrides, the interface's own dipole and the other properties are unchecked.", "properties": {"barrier for holes": {"bar": "missed, with an error in a change of 0.63 eV, where 0.5 was allowed and predicting no change gives 1.03", "least_change_taken_as_resolved": "0.65 eV"}}, "failed": {"barrier for electrons": "an error in a change of 1.63 eV, against a bar of 0.50 and 1.60 for predicting no change"}}, "caveats": ["The hybrid's gaps of these glasses can miss those of real films by about 2 eV either way. Silica's is 9.9 eV against a measured 8.9 (Afanas'ev and Stesmans, 2000), and MgO's barriers on GaN are 2.3 eV for holes and 0.1 for electrons, against a measured 1.2 and 2.8 (Supardan and colleagues, 2019)."], "caution": "Some of these results are doubtful; see the notes after them.", "against_photoemission": "This very pair wasn't compared. In the check's TiO₂ on GaN, the insulator's conduction edge over the channel's valence edge is 0.53 eV above one group's measured value, and the barrier for holes is 0.34 eV above one group's measured value. This design may miss by another amount.", "quench_ps": 13.8, "barriers_ev": {"electrons": 1.172, "holes": 0.855}, "r2scan_gap_at_one_k_point_ev": 2.407, "largest_force_left_ev_angstrom": 0.042, "structure_from_learned_potential": {"lattice_angstrom": [[9.567, 5.524, 0.0], [-9.567, 5.524, 0.0], [0.0, 0.0, 46.307]], "sites_fractional": [["Ga", 0.9985, 0.497, 0.6051], ["Ga", 0.1681, 0.8323, 0.6052], ["Ga", 0.0009, 0.9991, 0.6054], ["Ga", 0.1681, 0.333, 0.6053], ["Ga", 0.3361, 0.6645, 0.6072], ["Ga", 0.3354, 0.1651, 0.6061], ["Ga", 0.5013, 0.4978, 0.6054], ["Ga", 0.6688, 0.8311, 0.6054], ["Ga", 0.5008, 0.9975, 0.6057], ["Ga", 0.6674, 0.3306, 0.6064], ["Ga", 0.8346, 0.6634, 0.607], ["Ga", 0.8333, 0.1652, 0.6047], ["N", 0.1681, 0.6637, 0.5928], ["N", 0.3341, 0.9981, 0.5917], ["N", 0.1689, 0.1658, 0.5924], ["N", 0.3345, 0.4984, 0.5921], ["N", 0.5012, 0.8313, 0.5924], ["N", 0.5011, 0.3311, 0.5922], ["N", 0.6696, 0.6646, 0.5919], ["N", 0.8341, 0.9988, 0.5919], ["N", 0.6667, 0.1643, 0.5919], ["N", 0.8327, 0.4975, 0.5919], ["N", 0.9999, 0.8317, 0.5924], ["N", 0.0008, 0.3323, 0.5915], ["Ga", 0.1672, 0.6662, 0.5502], ["Ga", 0.3335, 0.9999, 0.5498], ["Ga", 0.1673, 0.1666, 0.55], ["Ga", 0.3336, 0.5001, 0.55], ["Ga", 0.5, 0.833, 0.5501], ["Ga", 0.5003, 0.3331, 0.55], ["Ga", 0.6674, 0.6663, 0.55], ["Ga", 0.8333, 0.9997, 0.5497], ["Ga", 0.6665, 0.1665, 0.5498], ["Ga", 0.833, 0.4998, 0.5499], ["Ga", 0.9996, 0.8327, 0.55], ["Ga", 0.0002, 0.3334, 0.5495], ["N", 0.0, 0.5, 0.536], ["N", 0.1667, 0.8333, 0.536], ["N", 0.0, 0.0, 0.536], ["N", 0.1667, 0.3333, 0.536], ["N", 0.3333, 0.6667, 0.536], ["N", 0.3333, 0.1667, 0.536], ["N", 0.5, 0.5, 0.536], ["N", 0.6667, 0.8333, 0.536], ["N", 0.5, 0.0, 0.536], ["N", 0.6667, 0.3333, 0.536], ["N", 0.8333, 0.6667, 0.536], ["N", 0.8333, 0.1667, 0.536], ["Ga", 0.0, 0.5, 0.4937], ["Ga", 0.1667, 0.8333, 0.4937], ["Ga", 0.0, 0.0, 0.4937], ["Ga", 0.1667, 0.3333, 0.4937], ["Ga", 0.3333, 0.6667, 0.4937], ["Ga", 0.3333, 0.1667, 0.4937], ["Ga", 0.5, 0.5, 0.4937], ["Ga", 0.6667, 0.8333, 0.4937], ["Ga", 0.5, 0.0, 0.4937], ["Ga", 0.6667, 0.3333, 0.4937], ["Ga", 0.8333, 0.6667, 0.4937], ["Ga", 0.8333, 0.1667, 0.4937], ["N", 0.1667, 0.6667, 0.4799], ["N", 0.3333, 1.0, 0.4799], ["N", 0.1667, 0.1667, 0.4799], ["N", 0.3333, 0.5, 0.4799], ["N", 0.5, 0.8333, 0.4799], ["N", 0.5, 0.3333, 0.4799], ["N", 0.6667, 0.6667, 0.4799], ["N", 0.8333, 1.0, 0.4799], ["N", 0.6667, 0.1667, 0.4799], ["N", 0.8333, 0.5, 0.4799], ["N", 0.0, 0.8333, 0.4799], ["N", 1.0, 0.3333, 0.4799], ["Ga", 0.1667, 0.6667, 0.4377], ["Ga", 0.3333, 1.0, 0.4377], ["Ga", 0.1667, 0.1667, 0.4377], ["Ga", 0.3333, 0.5, 0.4377], ["Ga", 0.5, 0.8333, 0.4377], ["Ga", 0.5, 0.3333, 0.4377], ["Ga", 0.6667, 0.6667, 0.4377], ["Ga", 0.8333, 1.0, 0.4377], ["Ga", 0.6667, 0.1667, 0.4377], ["Ga", 0.8333, 0.5, 0.4377], ["Ga", 0.0, 0.8333, 0.4377], ["Ga", 1.0, 0.3333, 0.4377], ["N", 0.0, 0.5, 0.4238], ["N", 0.1667, 0.8333, 0.4238], ["N", 0.0, 0.0, 0.4238], ["N", 0.1667, 0.3333, 0.4238], ["N", 0.3333, 0.6667, 0.4238], ["N", 0.3333, 0.1667, 0.4238], ["N", 0.5, 0.5, 0.4238], ["N", 0.6667, 0.8333, 0.4238], ["N", 0.5, 0.0, 0.4238], ["N", 0.6667, 0.3333, 0.4238], ["N", 0.8333, 0.6667, 0.4238], ["N", 0.8333, 0.1667, 0.4238], ["Ga", 0.0, 0.5, 0.3816], ["Ga", 0.1667, 0.8333, 0.3816], ["Ga", 0.0, 0.0, 0.3816], ["Ga", 0.1667, 0.3333, 0.3816], ["Ga", 0.3333, 0.6667, 0.3816], ["Ga", 0.3333, 0.1667, 0.3816], ["Ga", 0.5, 0.5, 0.3816], ["Ga", 0.6667, 0.8333, 0.3816], ["Ga", 0.5, 0.0, 0.3816], ["Ga", 0.6667, 0.3333, 0.3816], ["Ga", 0.8333, 0.6667, 0.3816], ["Ga", 0.8333, 0.1667, 0.3816], ["N", 0.1667, 0.6667, 0.3677], ["N", 0.3333, 1.0, 0.3677], ["N", 0.1667, 0.1667, 0.3677], ["N", 0.3333, 0.5, 0.3677], ["N", 0.5, 0.8333, 0.3677], ["N", 0.5, 0.3333, 0.3677], ["N", 0.6667, 0.6667, 0.3677], ["N", 0.8333, 1.0, 0.3677], ["N", 0.6667, 0.1667, 0.3677], ["N", 0.8333, 0.5, 0.3677], ["N", 0.0, 0.8333, 0.3677], ["N", 1.0, 0.3333, 0.3677], ["H", 0.3333, 1.0, 0.3457], ["H", 0.1667, 0.1667, 0.3457], ["H", 0.3333, 0.5, 0.3457], ["H", 0.5, 0.8333, 0.3457], ["H", 0.6667, 0.6667, 0.3457], ["H", 0.6667, 0.1667, 0.3457], ["H", 0.8333, 0.5, 0.3457], ["H", 0.0, 0.8333, 0.3457], ["H", 1.0, 0.3333, 0.3457], ["Ga", 0.9965, 0.4968, 0.0019], ["Ga", 0.1682, 0.8344, 0.9999], ["Ga", 0.0014, 0.0022, 0.9996], ["Ga", 0.1634, 0.3382, 0.9981], ["Ga", 0.3333, 0.6685, 0.0022], ["Ga", 0.3336, 0.1703, 0.9974], ["Ga", 0.499, 0.4974, 0.0013], ["Ga", 0.6683, 0.8336, 0.0016], ["Ga", 0.5016, 0.0011, 0.0011], ["Ga", 0.6679, 0.3295, 0.0003], ["Ga", 0.8343, 0.6644, 0.0015], ["Ga", 0.8353, 0.1614, 0.9995], ["N", 0.1649, 0.6667, 0.0142], ["N", 0.3337, 0.0041, 0.0131], ["N", 0.168, 0.1715, 0.0122], ["N", 0.3314, 0.5, 0.0138], ["N", 0.5016, 0.8347, 0.0149], ["N", 0.5008, 0.3307, 0.0134], ["N", 0.6668, 0.6645, 0.0142], ["N", 0.8356, 0.9968, 0.015], ["N", 0.6688, 0.1649, 0.0139], ["N", 0.8302, 0.4967, 0.0152], ["N", 0.0021, 0.8351, 0.0134], ["N", 0.9975, 0.3301, 0.0144], ["Ga", 0.1662, 0.6669, 0.0564], ["Ga", 0.3334, 0.0012, 0.0556], ["Ga", 0.1672, 0.1677, 0.0551], ["Ga", 0.3324, 0.4992, 0.0561], ["Ga", 0.5006, 0.8339, 0.0567], ["Ga", 0.5, 0.3323, 0.0558], ["Ga", 0.6668, 0.6664, 0.0563], ["Ga", 0.8341, 1.0, 0.0564], ["Ga", 0.6676, 0.1667, 0.056], ["Ga", 0.8326, 0.4992, 0.0567], ["Ga", 0.0006, 0.8341, 0.0559], ["Ga", 0.9998, 0.3322, 0.0561], ["N", 0.0, 0.5, 0.0699], ["N", 0.1667, 0.8333, 0.0699], ["N", 0.0, 0.0, 0.0699], ["N", 0.1667, 0.3333, 0.0699], ["N", 0.3333, 0.6667, 0.0699], ["N", 0.3333, 0.1667, 0.0699], ["N", 0.5, 0.5, 0.0699], ["N", 0.6667, 0.8333, 0.0699], ["N", 0.5, 0.0, 0.0699], ["N", 0.6667, 0.3333, 0.0699], ["N", 0.8333, 0.6667, 0.0699], ["N", 0.8333, 0.1667, 0.0699], ["Ga", 0.0, 0.5, 0.1122], ["Ga", 0.1667, 0.8333, 0.1122], ["Ga", 0.0, 0.0, 0.1122], ["Ga", 0.1667, 0.3333, 0.1122], ["Ga", 0.3333, 0.6667, 0.1122], ["Ga", 0.3333, 0.1667, 0.1122], ["Ga", 0.5, 0.5, 0.1122], ["Ga", 0.6667, 0.8333, 0.1122], ["Ga", 0.5, 0.0, 0.1122], ["Ga", 0.6667, 0.3333, 0.1122], ["Ga", 0.8333, 0.6667, 0.1122], ["Ga", 0.8333, 0.1667, 0.1122], ["N", 0.1667, 0.6667, 0.126], ["N", 0.3333, 1.0, 0.126], ["N", 0.1667, 0.1667, 0.126], ["N", 0.3333, 0.5, 0.126], ["N", 0.5, 0.8333, 0.126], ["N", 0.5, 0.3333, 0.126], ["N", 0.6667, 0.6667, 0.126], ["N", 0.8333, 1.0, 0.126], ["N", 0.6667, 0.1667, 0.126], ["N", 0.8333, 0.5, 0.126], ["N", 0.0, 0.8333, 0.126], ["N", 1.0, 0.3333, 0.126], ["Ga", 0.1667, 0.6667, 0.1683], ["Ga", 0.3333, 1.0, 0.1683], ["Ga", 0.1667, 0.1667, 0.1683], ["Ga", 0.3333, 0.5, 0.1683], ["Ga", 0.5, 0.8333, 0.1683], ["Ga", 0.5, 0.3333, 0.1683], ["Ga", 0.6667, 0.6667, 0.1683], ["Ga", 0.8333, 1.0, 0.1683], ["Ga", 0.6667, 0.1667, 0.1683], ["Ga", 0.8333, 0.5, 0.1683], ["Ga", 0.0, 0.8333, 0.1683], ["Ga", 1.0, 0.3333, 0.1683], ["N", 0.0, 0.5, 0.1821], ["N", 0.1667, 0.8333, 0.1821], ["N", 0.0, 0.0, 0.1821], ["N", 0.1667, 0.3333, 0.1821], ["N", 0.3333, 0.6667, 0.1821], ["N", 0.3333, 0.1667, 0.1821], ["N", 0.5, 0.5, 0.1821], ["N", 0.6667, 0.8333, 0.1821], ["N", 0.5, 0.0, 0.1821], ["N", 0.6667, 0.3333, 0.1821], ["N", 0.8333, 0.6667, 0.1821], ["N", 0.8333, 0.1667, 0.1821], ["Ga", 0.0, 0.5, 0.2243], ["Ga", 0.1667, 0.8333, 0.2243], ["Ga", 0.0, 0.0, 0.2243], ["Ga", 0.1667, 0.3333, 0.2243], ["Ga", 0.3333, 0.6667, 0.2243], ["Ga", 0.3333, 0.1667, 0.2243], ["Ga", 0.5, 0.5, 0.2243], ["Ga", 0.6667, 0.8333, 0.2243], ["Ga", 0.5, 0.0, 0.2243], ["Ga", 0.6667, 0.3333, 0.2243], ["Ga", 0.8333, 0.6667, 0.2243], ["Ga", 0.8333, 0.1667, 0.2243], ["N", 0.1667, 0.6667, 0.2382], ["N", 0.3333, 1.0, 0.2382], ["N", 0.1667, 0.1667, 0.2382], ["N", 0.3333, 0.5, 0.2382], ["N", 0.5, 0.8333, 0.2382], ["N", 0.5, 0.3333, 0.2382], ["N", 0.6667, 0.6667, 0.2382], ["N", 0.8333, 1.0, 0.2382], ["N", 0.6667, 0.1667, 0.2382], ["N", 0.8333, 0.5, 0.2382], ["N", 0.0, 0.8333, 0.2382], ["N", 1.0, 0.3333, 0.2382], ["H", 0.3333, 1.0, 0.2602], ["H", 0.1667, 0.1667, 0.2602], ["H", 0.3333, 0.5, 0.2602], ["H", 0.5, 0.8333, 0.2602], ["H", 0.6667, 0.6667, 0.2602], ["H", 0.6667, 0.1667, 0.2602], ["H", 0.8333, 0.5, 0.2602], ["H", 0.0, 0.8333, 0.2602], ["H", 1.0, 0.3333, 0.2602], ["O", 0.4942, 0.6584, 0.9043], ["O", 0.6871, 0.258, 0.7515], ["Mg", 0.0029, 0.8257, 0.9418], ["O", 0.3586, 0.5228, 0.6981], ["Ti", 0.2682, 0.8937, 0.8437], ["O", 0.6774, 0.3205, 0.9597], ["O", 0.6575, 0.3356, 0.847], ["Mg", 0.1279, 0.125, 0.8313], ["O", 0.863, 0.6533, 0.9624], ["O", 0.5151, 0.3117, 0.6989], ["Ti", 0.4499, 0.6724, 0.7243], ["O", 0.9993, 0.0118, 0.6458], ["O", 0.4912, 0.8052, 0.8575], ["Ti", 0.3823, 0.3971, 0.8735], ["Ti", 0.8426, 0.1236, 0.8243], ["Mg", 0.0464, 0.3548, 0.7761], ["O", 0.9211, 0.0072, 0.8179], ["O", 0.7416, 0.0056, 0.9107], ["O", 0.407, 0.8532, 0.9086], ["Mg", 0.5227, 0.8378, 0.8152], ["O", 0.413, 0.626, 0.8025], ["Mg", 0.1423, 0.1909, 0.9356], ["O", 0.6712, 0.0306, 0.8015], ["O", 0.1749, 0.3137, 0.7991], ["O", 0.938, 0.1982, 0.7487], ["O", 0.3505, 0.007, 0.6898], ["O", 0.3011, 0.5106, 0.8621], ["Ti", 0.8247, 0.8094, 0.8191], ["O", 0.8832, 0.2637, 0.7994], ["O", 0.2228, 0.266, 0.7411], ["O", 0.1789, 0.5893, 0.9102], ["O", 0.3331, 0.2041, 0.9573], ["O", 0.3092, 0.2702, 0.8478], ["O", 0.5142, 0.5099, 0.6452], ["Ti", 0.2437, 0.7185, 0.7779], ["O", 0.3103, 0.3623, 0.9143], ["O", 0.135, 0.5459, 0.7917], ["O", 0.9624, 0.805, 0.7967], ["O", 0.1409, 0.9492, 0.8486], ["O", 0.4323, 0.0301, 0.8589], ["Ti", 0.0098, 0.1741, 0.665], ["O", 0.2094, 0.7272, 0.8628], ["Mg", 0.3362, 0.3297, 0.704], ["Mg", 0.67, 0.4945, 0.6676], ["O", 0.3425, 0.1533, 0.6461], ["O", 0.0129, 0.9765, 0.7441], ["O", 0.4837, 0.495, 0.9618], ["Mg", 0.4942, 0.6616, 0.9454], ["O", 0.0585, 0.7893, 0.9036], ["Ti", 0.0416, 0.6372, 0.887], ["O", 0.4939, 0.9966, 0.9606], ["Mg", 0.678, 0.142, 0.9401], ["O", 0.1403, 0.3508, 0.9583], ["Ti", 0.4779, 0.1343, 0.6673], ["Ti", 0.7256, 0.5218, 0.8451], ["O", 0.8093, 0.7704, 0.858], ["Mg", 0.6774, 0.6735, 0.8937], ["Ti", 0.918, 0.1506, 0.885], ["Ti", 0.8527, 0.333, 0.6678], ["O", 0.9698, 0.2921, 0.9103], ["O", 0.3491, 0.6961, 0.9621], ["Mg", 0.1841, 0.504, 0.6715], ["O", 0.7553, 0.0878, 0.8592], ["Mg", 0.2391, 0.4894, 0.8217], ["O", 0.6679, 0.1742, 0.6919], ["Ti", 0.368, 0.6814, 0.8824], ["O", 0.3357, 0.6998, 0.7467], ["Mg", 0.1716, 0.004, 0.6709], ["Ti", 0.3434, 0.8434, 0.944], ["Ti", 0.0893, 0.9144, 0.7719], ["Ti", 0.6665, 0.3077, 0.7156], ["Ti", 0.5513, 0.6008, 0.7882], ["O", 0.5559, 0.6417, 0.7498], ["O", 0.6583, 0.6607, 0.6889], ["O", 0.4527, 0.2734, 0.8961], ["Ti", 0.5328, 0.6671, 0.6656], ["O", 0.1664, 0.8308, 0.6452], ["O", 0.3306, 0.8441, 0.8088], ["O", 0.9069, 0.5898, 0.8594], ["O", 0.8488, 0.1804, 0.645], ["Ti", 0.4501, 0.3549, 0.9336], ["O", 0.9109, 0.4945, 0.9126], ["Mg", 0.8425, 0.8283, 0.671], ["O", 0.2133, 0.0828, 0.7907], ["O", 0.6662, 0.8212, 0.9616], ["Ti", 0.283, 0.2681, 0.778], ["O", 0.4584, 0.4033, 0.7834], ["O", 0.51, 0.8063, 0.6943], ["O", 0.0104, 0.8247, 0.6885], ["O", 0.6668, 0.3217, 0.6464], ["O", 0.3498, 0.6616, 0.6471], ["O", 0.0144, 0.2156, 0.8514], ["O", 0.8787, 0.0354, 0.6958], ["O", 0.017, 0.0721, 0.9011], ["Ti", 0.7925, 0.4909, 0.9403], ["O", 0.8452, 0.6571, 0.6472], ["Mg", 0.3442, 0.8249, 0.6712], ["O", 0.98, 0.4884, 0.6458], ["Ti", 0.0192, 0.1205, 0.7261], ["O", 0.8338, 0.8153, 0.9182], ["O", 0.6705, 0.791, 0.8025], ["O", 0.6743, 0.8175, 0.6453], ["O", 0.8183, 0.1176, 0.9614], ["O", 0.626, 0.1659, 0.9011], ["Ti", 0.065, 0.4403, 0.9339], ["Mg", 0.9849, 0.8907, 0.881], ["Mg", 0.6799, 0.997, 0.7015], ["O", 0.1499, 0.3291, 0.6453], ["O", 0.8113, 0.4499, 0.6948], ["O", 0.6623, 0.9942, 0.7429], ["O", 0.6523, 0.4985, 0.9217], ["O", 0.4907, 0.998, 0.6457], ["O", 0.9913, 0.3232, 0.6875], ["O", 0.1579, 0.8037, 0.7608], ["Mg", 0.5834, 0.976, 0.8831], ["O", 0.1457, 0.1696, 0.6911], ["O", 0.184, 0.8438, 0.9594], ["Ti", 0.8152, 0.9487, 0.9386], ["O", 0.1567, 0.6615, 0.6867], ["Ti", 0.0285, 0.6938, 0.6698], ["Ti", 0.5427, 0.2086, 0.8741], ["Ti", 0.7418, 0.1327, 0.7666], ["O", 0.9753, 0.4781, 0.9628], ["O", 0.7084, 0.5902, 0.8106], ["O", 0.0024, 0.0014, 0.9588], ["O", 0.5748, 0.5163, 0.8652]]}, "structure_after_r2scan": {"lattice_angstrom": [[9.567, 5.524, 0.0], [-9.567, 5.524, 0.0], [0.0, 0.0, 46.307]], "sites_fractional": [["Ga", 0.9982, 0.4989, 0.6052], ["Ga", 0.1683, 0.8345, 0.6051], ["Ga", 0.0011, 0.0016, 0.6054], ["Ga", 0.1681, 0.3352, 0.6054], ["Ga", 0.3362, 0.6665, 0.6072], ["Ga", 0.3355, 0.1673, 0.6059], ["Ga", 0.5014, 0.5003, 0.6056], ["Ga", 0.6692, 0.8337, 0.6054], ["Ga", 0.5008, 0.9997, 0.6057], ["Ga", 0.6671, 0.333, 0.6064], ["Ga", 0.8348, 0.6655, 0.6072], ["Ga", 0.8334, 0.1676, 0.6049], ["N", 0.1681, 0.6657, 0.5928], ["N", 0.3344, 0.0003, 0.5916], ["N", 0.169, 0.1681, 0.5923], ["N", 0.3347, 0.5006, 0.5922], ["N", 0.5014, 0.8333, 0.5924], ["N", 0.5011, 0.3337, 0.5922], ["N", 0.6698, 0.6669, 0.5919], ["N", 0.8343, 0.0014, 0.5919], ["N", 0.6669, 0.1666, 0.592], ["N", 0.8327, 0.4996, 0.5919], ["N", 1.0, 0.8339, 0.5924], ["N", 0.0008, 0.3343, 0.5915], ["Ga", 0.1672, 0.6663, 0.5503], ["Ga", 0.3336, 0.0002, 0.5498], ["Ga", 0.1673, 0.167, 0.55], ["Ga", 0.3337, 0.5003, 0.5501], ["Ga", 0.5, 0.8332, 0.5502], ["Ga", 0.5003, 0.3335, 0.5501], ["Ga", 0.6675, 0.6666, 0.5501], ["Ga", 0.8333, 0.0001, 0.5498], ["Ga", 0.6665, 0.1668, 0.5499], ["Ga", 0.8329, 0.5001, 0.55], ["Ga", 0.9994, 0.8329, 0.5501], ["Ga", 0.0002, 0.3336, 0.5496], ["N", 0.0, 0.5, 0.536], ["N", 0.1667, 0.8333, 0.536], ["N", 0.0, 0.0, 0.536], ["N", 0.1667, 0.3333, 0.536], ["N", 0.3333, 0.6667, 0.536], ["N", 0.3333, 0.1667, 0.536], ["N", 0.5, 0.5, 0.536], ["N", 0.6667, 0.8333, 0.536], ["N", 0.5, 0.0, 0.536], ["N", 0.6667, 0.3333, 0.536], ["N", 0.8333, 0.6667, 0.536], ["N", 0.8333, 0.1667, 0.536], ["Ga", 0.0, 0.5, 0.4937], ["Ga", 0.1667, 0.8333, 0.4937], ["Ga", 0.0, 0.0, 0.4937], ["Ga", 0.1667, 0.3333, 0.4937], ["Ga", 0.3333, 0.6667, 0.4937], ["Ga", 0.3333, 0.1667, 0.4937], ["Ga", 0.5, 0.5, 0.4937], ["Ga", 0.6667, 0.8333, 0.4937], ["Ga", 0.5, 0.0, 0.4937], ["Ga", 0.6667, 0.3333, 0.4937], ["Ga", 0.8333, 0.6667, 0.4937], ["Ga", 0.8333, 0.1667, 0.4937], ["N", 0.1667, 0.6667, 0.4799], ["N", 0.3333, 1.0, 0.4799], ["N", 0.1667, 0.1667, 0.4799], ["N", 0.3333, 0.5, 0.4799], ["N", 0.5, 0.8333, 0.4799], ["N", 0.5, 0.3333, 0.4799], ["N", 0.6667, 0.6667, 0.4799], ["N", 0.8333, 1.0, 0.4799], ["N", 0.6667, 0.1667, 0.4799], ["N", 0.8333, 0.5, 0.4799], ["N", 0.0, 0.8333, 0.4799], ["N", 1.0, 0.3333, 0.4799], ["Ga", 0.1667, 0.6667, 0.4377], ["Ga", 0.3333, 1.0, 0.4377], ["Ga", 0.1667, 0.1667, 0.4377], ["Ga", 0.3333, 0.5, 0.4377], ["Ga", 0.5, 0.8333, 0.4377], ["Ga", 0.5, 0.3333, 0.4377], ["Ga", 0.6667, 0.6667, 0.4377], ["Ga", 0.8333, 1.0, 0.4377], ["Ga", 0.6667, 0.1667, 0.4377], ["Ga", 0.8333, 0.5, 0.4377], ["Ga", 0.0, 0.8333, 0.4377], ["Ga", 1.0, 0.3333, 0.4377], ["N", 0.0, 0.5, 0.4238], ["N", 0.1667, 0.8333, 0.4238], ["N", 0.0, 0.0, 0.4238], ["N", 0.1667, 0.3333, 0.4238], ["N", 0.3333, 0.6667, 0.4238], ["N", 0.3333, 0.1667, 0.4238], ["N", 0.5, 0.5, 0.4238], ["N", 0.6667, 0.8333, 0.4238], ["N", 0.5, 0.0, 0.4238], ["N", 0.6667, 0.3333, 0.4238], ["N", 0.8333, 0.6667, 0.4238], ["N", 0.8333, 0.1667, 0.4238], ["Ga", 0.0, 0.5, 0.3816], ["Ga", 0.1667, 0.8333, 0.3816], ["Ga", 0.0, 0.0, 0.3816], ["Ga", 0.1667, 0.3333, 0.3816], ["Ga", 0.3333, 0.6667, 0.3816], ["Ga", 0.3333, 0.1667, 0.3816], ["Ga", 0.5, 0.5, 0.3816], ["Ga", 0.6667, 0.8333, 0.3816], ["Ga", 0.5, 0.0, 0.3816], ["Ga", 0.6667, 0.3333, 0.3816], ["Ga", 0.8333, 0.6667, 0.3816], ["Ga", 0.8333, 0.1667, 0.3816], ["N", 0.1667, 0.6667, 0.3677], ["N", 0.3333, 1.0, 0.3677], ["N", 0.1667, 0.1667, 0.3677], ["N", 0.3333, 0.5, 0.3677], ["N", 0.5, 0.8333, 0.3677], ["N", 0.5, 0.3333, 0.3677], ["N", 0.6667, 0.6667, 0.3677], ["N", 0.8333, 1.0, 0.3677], ["N", 0.6667, 0.1667, 0.3677], ["N", 0.8333, 0.5, 0.3677], ["N", 0.0, 0.8333, 0.3677], ["N", 1.0, 0.3333, 0.3677], ["H", 0.3333, 1.0, 0.3457], ["H", 0.1667, 0.1667, 0.3457], ["H", 0.3333, 0.5, 0.3457], ["H", 0.5, 0.8333, 0.3457], ["H", 0.6667, 0.6667, 0.3457], ["H", 0.6667, 0.1667, 0.3457], ["H", 0.8333, 0.5, 0.3457], ["H", 0.0, 0.8333, 0.3457], ["H", 1.0, 0.3333, 0.3457], ["Ga", 0.9956, 0.497, 0.0016], ["Ga", 0.1667, 0.8345, 0.9997], ["Ga", 1.0, 0.0022, 0.9993], ["Ga", 0.1618, 0.3382, 0.9978], ["Ga", 0.3321, 0.669, 0.0018], ["Ga", 0.3323, 0.1711, 0.9971], ["Ga", 0.4974, 0.4981, 0.0009], ["Ga", 0.6673, 0.834, 0.0014], ["Ga", 0.5, 0.0012, 0.0008], ["Ga", 0.6671, 0.3299, 0.0002], ["Ga", 0.8327, 0.6641, 0.0013], ["Ga", 0.8338, 0.1616, 0.9993], ["N", 0.1641, 0.6671, 0.014], ["N", 0.3325, 0.0045, 0.0129], ["N", 0.1668, 0.1716, 0.0121], ["N", 0.33, 0.5003, 0.0137], ["N", 0.5005, 0.8351, 0.0147], ["N", 0.4998, 0.3315, 0.0131], ["N", 0.6656, 0.6648, 0.0141], ["N", 0.8345, 0.9971, 0.0148], ["N", 0.6675, 0.1649, 0.0138], ["N", 0.8296, 0.497, 0.015], ["N", 0.0007, 0.835, 0.0133], ["N", 0.9963, 0.3303, 0.0143], ["Ga", 0.1661, 0.6669, 0.0562], ["Ga", 0.3332, 0.0013, 0.0554], ["Ga", 0.167, 0.1678, 0.0549], ["Ga", 0.3321, 0.4993, 0.0559], ["Ga", 0.5005, 0.834, 0.0565], ["Ga", 0.4998, 0.3324, 0.0556], ["Ga", 0.6666, 0.6664, 0.0562], ["Ga", 0.834, 0.0, 0.0563], ["Ga", 0.6674, 0.1666, 0.0559], ["Ga", 0.8326, 0.4992, 0.0565], ["Ga", 0.0004, 0.8341, 0.0557], ["Ga", 0.9997, 0.3323, 0.0559], ["N", 0.0, 0.5, 0.0699], ["N", 0.1667, 0.8333, 0.0699], ["N", 0.0, 0.0, 0.0699], ["N", 0.1667, 0.3333, 0.0699], ["N", 0.3333, 0.6667, 0.0699], ["N", 0.3333, 0.1667, 0.0699], ["N", 0.5, 0.5, 0.0699], ["N", 0.6667, 0.8333, 0.0699], ["N", 0.5, 0.0, 0.0699], ["N", 0.6667, 0.3333, 0.0699], ["N", 0.8333, 0.6667, 0.0699], ["N", 0.8333, 0.1667, 0.0699], ["Ga", 0.0, 0.5, 0.1122], ["Ga", 0.1667, 0.8333, 0.1122], ["Ga", 0.0, 0.0, 0.1122], ["Ga", 0.1667, 0.3333, 0.1122], ["Ga", 0.3333, 0.6667, 0.1122], ["Ga", 0.3333, 0.1667, 0.1122], ["Ga", 0.5, 0.5, 0.1122], ["Ga", 0.6667, 0.8333, 0.1122], ["Ga", 0.5, 0.0, 0.1122], ["Ga", 0.6667, 0.3333, 0.1122], ["Ga", 0.8333, 0.6667, 0.1122], ["Ga", 0.8333, 0.1667, 0.1122], ["N", 0.1667, 0.6667, 0.126], ["N", 0.3333, 1.0, 0.126], ["N", 0.1667, 0.1667, 0.126], ["N", 0.3333, 0.5, 0.126], ["N", 0.5, 0.8333, 0.126], ["N", 0.5, 0.3333, 0.126], ["N", 0.6667, 0.6667, 0.126], ["N", 0.8333, 1.0, 0.126], ["N", 0.6667, 0.1667, 0.126], ["N", 0.8333, 0.5, 0.126], ["N", 0.0, 0.8333, 0.126], ["N", 1.0, 0.3333, 0.126], ["Ga", 0.1667, 0.6667, 0.1683], ["Ga", 0.3333, 1.0, 0.1683], ["Ga", 0.1667, 0.1667, 0.1683], ["Ga", 0.3333, 0.5, 0.1683], ["Ga", 0.5, 0.8333, 0.1683], ["Ga", 0.5, 0.3333, 0.1683], ["Ga", 0.6667, 0.6667, 0.1683], ["Ga", 0.8333, 1.0, 0.1683], ["Ga", 0.6667, 0.1667, 0.1683], ["Ga", 0.8333, 0.5, 0.1683], ["Ga", 0.0, 0.8333, 0.1683], ["Ga", 1.0, 0.3333, 0.1683], ["N", 0.0, 0.5, 0.1821], ["N", 0.1667, 0.8333, 0.1821], ["N", 0.0, 0.0, 0.1821], ["N", 0.1667, 0.3333, 0.1821], ["N", 0.3333, 0.6667, 0.1821], ["N", 0.3333, 0.1667, 0.1821], ["N", 0.5, 0.5, 0.1821], ["N", 0.6667, 0.8333, 0.1821], ["N", 0.5, 0.0, 0.1821], ["N", 0.6667, 0.3333, 0.1821], ["N", 0.8333, 0.6667, 0.1821], ["N", 0.8333, 0.1667, 0.1821], ["Ga", 0.0, 0.5, 0.2243], ["Ga", 0.1667, 0.8333, 0.2243], ["Ga", 0.0, 0.0, 0.2243], ["Ga", 0.1667, 0.3333, 0.2243], ["Ga", 0.3333, 0.6667, 0.2243], ["Ga", 0.3333, 0.1667, 0.2243], ["Ga", 0.5, 0.5, 0.2243], ["Ga", 0.6667, 0.8333, 0.2243], ["Ga", 0.5, 0.0, 0.2243], ["Ga", 0.6667, 0.3333, 0.2243], ["Ga", 0.8333, 0.6667, 0.2243], ["Ga", 0.8333, 0.1667, 0.2243], ["N", 0.1667, 0.6667, 0.2382], ["N", 0.3333, 1.0, 0.2382], ["N", 0.1667, 0.1667, 0.2382], ["N", 0.3333, 0.5, 0.2382], ["N", 0.5, 0.8333, 0.2382], ["N", 0.5, 0.3333, 0.2382], ["N", 0.6667, 0.6667, 0.2382], ["N", 0.8333, 1.0, 0.2382], ["N", 0.6667, 0.1667, 0.2382], ["N", 0.8333, 0.5, 0.2382], ["N", 0.0, 0.8333, 0.2382], ["N", 1.0, 0.3333, 0.2382], ["H", 0.3333, 1.0, 0.2602], ["H", 0.1667, 0.1667, 0.2602], ["H", 0.3333, 0.5, 0.2602], ["H", 0.5, 0.8333, 0.2602], ["H", 0.6667, 0.6667, 0.2602], ["H", 0.6667, 0.1667, 0.2602], ["H", 0.8333, 0.5, 0.2602], ["H", 0.0, 0.8333, 0.2602], ["H", 1.0, 0.3333, 0.2602], ["O", 0.4905, 0.6593, 0.9038], ["O", 0.6874, 0.2592, 0.7509], ["Mg", 0.9973, 0.8233, 0.9416], ["O", 0.3582, 0.5273, 0.6987], ["Ti", 0.2602, 0.8901, 0.8433], ["O", 0.6758, 0.3197, 0.9596], ["O", 0.6489, 0.3282, 0.8463], ["Mg", 0.1222, 0.1231, 0.831], ["O", 0.8563, 0.6524, 0.9622], ["O", 0.5155, 0.3166, 0.6988], ["Ti", 0.4511, 0.678, 0.7245], ["O", 0.0011, 0.0172, 0.6456], ["O", 0.4819, 0.8036, 0.8568], ["Ti", 0.3768, 0.396, 0.8731], ["Ti", 0.8374, 0.1191, 0.8238], ["Mg", 0.0416, 0.355, 0.7756], ["O", 0.9181, 0.0059, 0.8163], ["O", 0.7346, 0.0053, 0.9106], ["O", 0.3994, 0.8517, 0.9082], ["Mg", 0.5173, 0.8336, 0.8145], ["O", 0.4118, 0.6219, 0.8026], ["Mg", 0.1376, 0.1904, 0.9353], ["O", 0.6658, 0.0265, 0.801], ["O", 0.1701, 0.3153, 0.7989], ["O", 0.9343, 0.1995, 0.7479], ["O", 0.3514, 0.0118, 0.6896], ["O", 0.296, 0.51, 0.8617], ["Ti", 0.8218, 0.8075, 0.8187], ["O", 0.8789, 0.2594, 0.7989], ["O", 0.2187, 0.2666, 0.7412], ["O", 0.1723, 0.5867, 0.9097], ["O", 0.3287, 0.2049, 0.957], ["O", 0.3029, 0.2694, 0.8474], ["O", 0.5158, 0.5152, 0.6453], ["Ti", 0.2354, 0.7216, 0.7767], ["O", 0.3044, 0.3626, 0.9138], ["O", 0.1311, 0.5477, 0.7904], ["O", 0.9605, 0.8006, 0.7968], ["O", 0.1347, 0.9474, 0.8486], ["O", 0.4239, 0.0263, 0.8586], ["Ti", 0.0119, 0.1783, 0.6652], ["O", 0.2003, 0.723, 0.8622], ["Mg", 0.3364, 0.3342, 0.7047], ["Mg", 0.6703, 0.4987, 0.668], ["O", 0.3433, 0.1572, 0.6458], ["O", 0.0017, 0.9735, 0.7443], ["O", 0.4793, 0.496, 0.9615], ["Mg", 0.4924, 0.6636, 0.9449], ["O", 0.0517, 0.7871, 0.9033], ["Ti", 0.0338, 0.6348, 0.8868], ["O", 0.491, 0.9962, 0.9603], ["Mg", 0.6747, 0.1398, 0.9394], ["O", 0.136, 0.3495, 0.9581], ["Ti", 0.4786, 0.1386, 0.6669], ["Ti", 0.7173, 0.5141, 0.8444], ["O", 0.8056, 0.776, 0.8577], ["Mg", 0.6733, 0.6735, 0.8929], ["Ti", 0.9097, 0.1486, 0.8847], ["Ti", 0.8548, 0.3377, 0.668], ["O", 0.9629, 0.2917, 0.9098], ["O", 0.3466, 0.6971, 0.9618], ["Mg", 0.1862, 0.5089, 0.6719], ["O", 0.7478, 0.0826, 0.8588], ["Mg", 0.2354, 0.4923, 0.821], ["O", 0.6682, 0.1777, 0.6914], ["Ti", 0.3616, 0.6799, 0.8821], ["O", 0.3381, 0.7073, 0.7471], ["Mg", 0.1738, 0.0093, 0.6709], ["Ti", 0.3397, 0.8439, 0.9439], ["Ti", 0.0828, 0.9162, 0.7719], ["Ti", 0.6663, 0.3098, 0.7154], ["Ti", 0.5489, 0.5983, 0.788], ["O", 0.5545, 0.6421, 0.7494], ["O", 0.6605, 0.6671, 0.689], ["O", 0.4468, 0.2735, 0.8959], ["Ti", 0.5354, 0.6731, 0.6657], ["O", 0.1673, 0.8352, 0.645], ["O", 0.3224, 0.8398, 0.8081], ["O", 0.8975, 0.5873, 0.8592], ["O", 0.8494, 0.1845, 0.6452], ["Ti", 0.4448, 0.3559, 0.9332], ["O", 0.9043, 0.4934, 0.9123], ["Mg", 0.8443, 0.8354, 0.6714], ["O", 0.2074, 0.0826, 0.7911], ["O", 0.6637, 0.8216, 0.9615], ["Ti", 0.2775, 0.2679, 0.7782], ["O", 0.4542, 0.4, 0.7832], ["O", 0.5112, 0.8108, 0.694], ["O", 0.0129, 0.8315, 0.6883], ["O", 0.6662, 0.3257, 0.6463], ["O", 0.351, 0.6659, 0.6471], ["O", 0.0067, 0.2103, 0.8511], ["O", 0.879, 0.0381, 0.6952], ["O", 0.0098, 0.0719, 0.9012], ["Ti", 0.787, 0.4897, 0.9402], ["O", 0.8464, 0.661, 0.6473], ["Mg", 0.3446, 0.8293, 0.6711], ["O", 0.9801, 0.4924, 0.6457], ["Ti", 0.0175, 0.122, 0.7263], ["O", 0.8282, 0.8147, 0.9179], ["O", 0.6682, 0.7895, 0.8018], ["O", 0.676, 0.8222, 0.6452], ["O", 0.8154, 0.1175, 0.9612], ["O", 0.6179, 0.1628, 0.9008], ["Ti", 0.061, 0.4391, 0.9336], ["Mg", 0.98, 0.8913, 0.881], ["Mg", 0.6813, 0.002, 0.7009], ["O", 0.1509, 0.3335, 0.6453], ["O", 0.8114, 0.4525, 0.6949], ["O", 0.6609, 0.9934, 0.7422], ["O", 0.6462, 0.4963, 0.9215], ["O", 0.491, 0.0015, 0.6455], ["O", 0.9929, 0.328, 0.6877], ["O", 0.1541, 0.8104, 0.7591], ["Mg", 0.5758, 0.9739, 0.8825], ["O", 0.1465, 0.1735, 0.6912], ["O", 0.1792, 0.842, 0.9592], ["Ti", 0.8117, 0.9491, 0.9382], ["O", 0.1573, 0.6661, 0.6864], ["Ti", 0.0293, 0.6995, 0.6697], ["Ti", 0.5337, 0.2052, 0.8738], ["Ti", 0.7378, 0.1304, 0.7663], ["O", 0.9747, 0.481, 0.9625], ["O", 0.7043, 0.5872, 0.8102], ["O", 0.9985, 0.9998, 0.9587], ["O", 0.5705, 0.515, 0.8646]]}, "definitions": "The barrier for holes is the channel's valence edge less the insulator's, and that for electrons is the insulator's conduction edge less the channel's. By our own rule, the glass's valence edge passes over one filled level for every 20 anions, which in oxides usually puts it 0.2 to 0.7 eV under the highest, and with nitrogen can put it further. Its conduction edge passes over up to as many empty levels that are spread over fewer than ten atoms.", "notes_on_the_results": {"known_limit": "Against 12 measured cases on GaN and SiC, ten of this method's conduction edges were within about 0.8 eV, as often high as low. MgO's was about 3 eV too low, and that of an oxide of Al and Ti 1.5 eV too high. So a change in the barrier for electrons between insulators was no better than predicting none. "}, "run_times": ["r²SCAN and HSE06 on the channel's crystal (4 atoms): 11 s on 16 vCPUs (Intel Xeon).", "melt, quench and vibrations of the glass with PET-MAD, 6 runs (112 atoms): 1,407 to 3,600 s each on 4 vCPUs (AMD EPYC, Intel Xeon).", "r²SCAN relaxation of the glass in the DFT code, 6 runs (112 atoms): 219 to 742 s each on 16 vCPUs (AMD EPYC, Intel Xeon).", "levels of the glass in the DFT code, once with HSE06 and twice with dielectric-dependent PBE0, 6 runs (112 atoms): 302 to 437 s each on 16 vCPUs (AMD EPYC).", "melt and quench of the insulator on the channel with PET-MAD, 10 runs (294 atoms): 836 to 1,898 s each on 16 vCPUs (AMD EPYC, Intel Xeon).", "r²SCAN relaxation of the stack in the DFT code, 10 runs (384 atoms): 339 to 1,080 s each on 16 vCPUs (AMD EPYC, Intel Xeon)."]}